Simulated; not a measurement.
{"formula": "CaY2HfN4", "space_group": "P2/m", "property": "band gap", "method": {"name": "HSE06, without phonons or spin–orbit coupling, but for the values that name the coupling", "program": "dft", "known_error": "In our tests on 27 semiconductors to which it gave under 1 eV, HSE06 missed the measured gap by 0.2 eV on average."}, "notes": ["The change that spin–orbit coupling makes to the gap is from HSE06 made self-consistent with it."], "caution": "The crystal's structure or ground state is in some doubt; see the notes after the results.", "structure": {"cell": {"a": 5.829, "b": 3.386, "c": 5.889, "beta": 108.99}, "sites": [["Ca", "1a", 0, 0, 0], ["Y", "1e", 0.5, 0.5, 0], ["Y", "1g", 0.5, 0, 0.5], ["Hf", "1f", 0, 0.5, 0.5], ["N", "2m", 0.2366, 0, 0.7317], ["N", "2n", 0.245, 0.5, 0.2717]], "relaxed_in": "r²SCAN", "starting_structure": "a calculated one from the Alexandria database"}, "values": {"band_gap_eV": 0.49, "gap_type": "direct", "valence_top_at": "Γ", "conduction_bottom_at": "Γ", "least_direct_gap_eV": 0.49, "band_gap_with_spin_orbit_eV": 0.48, "least_direct_gap_with_spin_orbit_eV": 0.48}, "ground_state": {"method": "r²SCAN", "program": "dft", "energy_above_hull_meV_per_atom": 95, "band_gap_eV": 0.0, "band_gap_with_spin_orbit_eV": 0.0, "magnetic_order": "none"}, "notes_on_the_results": {"notes": ["The remaining notes are on the crystal's structure and ground state.", "The ground state's bands, in r²SCAN, touch or overlap only slightly, and that functional can close a real gap."]}, "run_times": {"this_property": ["HSE06 single point with band energies, 2 runs (8 atoms, 128 k-points): 9 s (bands at 3 k-points) and 18 s (bands at 5 k-points) on 16 vCPUs (AMD EPYC).", "HSE06+SOC single point with band energies, 2 runs (8 atoms, 128 k-points): 1.8 min (bands at 2 k-points) and 1.9 min (bands at 5 k-points) on 16 vCPUs (AMD EPYC).", "Together these used 66 vCPU-minutes."]}}